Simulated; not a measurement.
{"formula": "Na6SrBr8", "space_group": "Fm-3m", "property": "effective masses", "method": {"name": "r²SCAN+rVV10 without spin–orbit coupling or phonons, as the bare bands' conductivity masses, averaged over each edge's carriers at 300 K", "program": "The DFT code and BoltzTraP2 26.3.1", "known_error": "In our tests against HSE06 with spin–orbit coupling, r²SCAN's mean masses were 8% off for the electrons of 12 semiconductors and 13% off for the holes of nine, which were mostly too light."}, "notes": ["The distance to the next band is the least at one k-point, among the states within 0.1 eV of the edge.", "Spin–orbit coupling splits a degenerate valence top, and in our tests on nine cubic crystals made the holes' density-of-states mass 1.8 times lighter.", "The remaining notes are on the crystal's structure and ground state.", "The gap of a halide in r²SCAN+rVV10 is typically 25 to 35% too narrow, by our tests."], "values": {"electron_mass_mₑ": 0.34, "electron_density_of_states_mass_mₑ": 0.34, "effective_density_of_conduction_states_at_300_K_per_cm3": 4.9e+18, "conduction_bottom_at": "Γ", "distance_to_the_next_conduction_band_eV": 1.23, "hole_mass_mₑ": 2.5, "hole_density_of_states_mass_mₑ": 6.1, "effective_density_of_valence_states_at_300_K_per_cm3": 3.8e+20, "valence_top_at": "Γ", "distance_to_the_next_valence_band_eV": 0.0}, "structure": {"cell": {"a": 11.888}, "sites": [["Na", "24d", 0, 0.25, 0.25], ["Sr", "4a", 0, 0, 0], ["Br", "8c", 0.25, 0.25, 0.25], ["Br", "24e", 0.2525, 0, 0]], "relaxed_in": "r²SCAN+rVV10", "starting_structure": "a calculated one from the Alexandria database"}, "ground_state": {"method": "r²SCAN+rVV10", "program": "dft", "energy_above_hull_meV_per_atom": 24, "magnetic_order": "none"}, "notes_on_the_results": {"notes": ["Three bands meet at the valence top, to within 5 meV."]}, "run_times": {"this_property": ["r²SCAN+rVV10 single point with band energies, 2 runs (15 atoms, 3×3×3 k-mesh): 12 s (bands at 10 k-points) and 14 s (bands at 14 k-points) on 4 vCPUs (Intel Xeon).", "r²SCAN+rVV10 single point with band energies, 4 runs (15 atoms, 3×3×3 k-mesh): from 6 s (bands at 57 k-points) to 16 s (bands at 78 k-points) on 16 vCPUs, summing to 48 s.", "BoltzTraP2, band interpolation and Boltzmann transport (15 atoms, 11 bands, 139 irreducible k-points): 10 s on 4 vCPUs (AMD EPYC).", "Together these used 15 vCPU-minutes."]}}